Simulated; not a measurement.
{"material": "amorphous SiO₂/largely crystalline HfO₂ with an oxide layer of 50% Hg and 50% Sn", "family": "dipole layers between amorphous silica and largely crystalline hafnia", "design": {"dopant": "Hg", "codopant": "Sn", "share": 50}, "added_cations_1e14_per_cm2": {"Hg": 3.63, "Sn": 3.63}, "method": "Learned potentials made this structure. NEP89 quenched the two films, and PET-MAD relaxed them, and then, with every mass set to 25 u, melted the middle of the stack at 5000 K, held it at 3200 K for 4.5 ps, cooled it to 1400 K in 9 ps and then to 100 K, and relaxed it. r²SCAN at 500 eV (PAW, Γ point, dipole correction) then relaxed it for up to 12 steps, towards 0.12 eV/Å. Atoms tagged 0 stayed where the potentials put them, and those tagged 2 moved as one body. The undoped stacks' and crystalline oxides' values were calculated beforehand in the DFT code, with the same PAW files. A threshold shift is the vacuum step of a blank, which is the same stack with a layer of HfO₂, less this stack's.", "check_against_measurements": "This method missed its check: for six elements, differences between mean shifts were 0.32 V off, where 0.25 was allowed and predicting no change gives 0.44. That supports a large change's direction, and not its size. The other quantities are unchecked. No measured shift was compared for Hg. No measured shift was compared for Sn.", "limits": "There is no silicon channel, gate metal or fixed charge, and the layer was put at the interface by hand. The potentials have no explicit long-range electrostatics. PET-MAD's energies favour large dipoles more than r²SCAN's do, so it probably exaggerates differences between layers. The slab's free faces can set its gap. The melt's height is fixed by an assumed volume for each oxide, which the added thickness mostly repeats.", "note": "This is one small glass. Its step scatters from glass to glass by 0.6 to 1.2 V, depending on the layer, so only the mean of many is a prediction. A state's shares are as the DFT code divides it among the atoms, and another division would give other shares.", "zero_of_the_shifts": "The blank only adds HfO₂ to HfO₂, which should shift nothing, yet its vacuum step lies 0.26 ± 0.05 V from that of the stack with no layer, for an unknown cause. So the zero of these shifts is unsure by about that much, and those from the blank were mostly more negative than the measured ones.", "threshold_shift_of_all_cells_V": {"mean": -0.387, "standard_error": 0.074, "cells": 104, "mean_from_the_stack_with_no_layer": -0.126}, "left_out_of_the_mean_because": "the gap was under 0.2 eV", "r2SCAN": {"vacuum_step_hafnia_less_silica_eV": -1.682, "slab_gap_eV": 0.007, "highest_filled_state_shares": {"O": 0.93, "Si": 0.02, "Hf": 0.01, "Sn": 0.0, "Hg": 0.04}, "lowest_empty_state_shares": {"O": 0.94, "Si": 0.01, "Hf": 0.02, "Sn": 0.01, "Hg": 0.02}, "threshold_shift_V": 0.406, "largest_force_left_eV_per_angstrom": 0.07, "dopants": {"Hg": {"effective_coordination_number": 1.75, "oxygen_bond_angstrom": 2.124, "share_of_its_oxygens_on_Si": 0.5, "share_of_its_oxygens_on_Hf": 0.5}, "Sn": {"effective_coordination_number": 4.99, "oxygen_bond_angstrom": 2.035, "share_of_its_oxygens_on_Si": 0.44, "share_of_its_oxygens_on_Hf": 0.56}}, "Si_O_Si_bridges": 41, "oxygens_on_one_Si": 14, "O_O_bonds": 0}, "structure_from_the_learned_potentials": {"cell_angstrom": [10.5, 10.5, 29.0], "elements": "O O O O O O Si O Si Si Si O O O O O Si Si Si O O O O O O Si Si Si O O O Si O O O O Si O O O O Si O O O O Si Si O O Si Si O O Si O O O O O Si Si Si Si O O O Si O O O Si O O Hf O O Hf Hf Hf O O O Hf O O O O Hf O O O Hf O O Hf O O O O Hf O Hf O O Hf O O O O O O Hf Hf Hf O Hf Hf O O O Hf Hf O Hf O O O Hf O Hf O O O O O O O O Hf Hf O O Hf O O O O O O O Sn Hg Hg Sn Hg O Sn O O Sn Hg O O", "tags": "01000110010010111010110110011101111010000110111101110000110000011010101022221112112112212212212122211122122221112211111112221112121121212122221111111111111111111111", "positions_angstrom": [[2.609, 7.785, 8.146], [5.112, 8.259, 11.1], [5.663, 5.964, 8.362], [4.306, 8.141, 6.197], [8.296, 1.01, 6.034], [7.586, 8.364, 12.02], [6.382, 9.221, 11.493], [8.242, 5.737, 7.358], [5.286, 4.387, 8.296], [8.736, 3.212, 11.119], [10.488, 8.053, 6.311], [6.395, 3.799, 7.287], [3.384, 6.406, 10.752], [2.153, 3.563, 5.577], [5.403, 3.769, 9.759], [1.47, 9.875, 8.948], [2.408, 5.204, 11.262], [8.825, 5.439, 5.871], [1.277, 8.273, 8.939], [3.838, 4.085, 7.634], [6.778, 9.95, 10.105], [1.428, 5.951, 12.284], [0.274, 1.742, 5.867], [5.03, 1.258, 10.141], [5.243, 8.925, 15.072], [6.728, 1.001, 6.364], [0.624, 3.317, 6.112], [0.659, 8.802, 14.544], [7.722, 6.774, 9.673], [10.345, 0.319, 10.79], [6.477, 1.127, 7.992], [5.763, 0.218, 9.121], [3.348, 4.184, 12.106], [9.636, 2.488, 12.269], [5.567, 2.936, 12.209], [6.797, 8.0, 7.381], [0.708, 3.443, 9.246], [1.538, 8.068, 5.793], [9.853, 0.628, 8.062], [2.889, 5.972, 6.122], [6.051, 10.086, 5.94], [0.546, 7.284, 11.947], [1.3, 1.944, 9.365], [4.785, 4.361, 5.217], [9.831, 7.995, 15.041], [1.688, 4.478, 10.018], [4.881, 4.331, 12.662], [0.419, 0.554, 9.318], [9.567, 6.902, 5.573], [9.724, 3.545, 9.876], [6.038, 10.214, 14.347], [4.494, 6.961, 11.79], [9.976, 4.324, 5.542], [4.895, 9.647, 8.262], [7.15, 6.618, 8.175], [6.222, 2.207, 5.38], [0.146, 10.292, 15.058], [0.929, 7.728, 10.418], [7.487, 4.775, 5.108], [0.604, 3.731, 7.666], [3.409, 4.463, 6.1], [5.507, 8.925, 6.943], [6.265, 3.812, 5.666], [5.905, 2.532, 10.67], [0.905, 8.538, 12.953], [0.049, 7.833, 7.963], [8.017, 4.498, 11.747], [2.859, 7.511, 6.562], [7.497, 2.274, 10.57], [9.984, 9.557, 5.962], [5.886, 10.177, 12.709], [9.77, 0.587, 6.455], [8.839, 3.601, 21.878], [1.846, 8.852, 21.885], [7.089, 10.265, 22.363], [3.589, 1.206, 23.892], [10.054, 10.304, 17.653], [10.315, 3.862, 17.006], [1.89, 3.398, 19.714], [5.341, 2.352, 23.466], [8.134, 7.68, 16.878], [2.233, 9.65, 17.961], [3.594, 8.897, 23.843], [1.141, 0.704, 16.731], [6.953, 7.625, 19.288], [1.842, 6.13, 22.075], [7.092, 6.456, 23.887], [7.176, 6.512, 13.82], [7.091, 5.015, 22.362], [1.842, 3.602, 21.88], [2.038, 8.562, 15.328], [5.344, 3.599, 21.879], [3.59, 10.264, 22.366], [7.297, 2.332, 19.639], [8.841, 8.85, 21.881], [3.267, 6.09, 18.496], [0.092, 6.456, 23.889], [5.34, 0.878, 22.077], [7.091, 1.207, 23.888], [0.067, 10.126, 20.223], [7.017, 6.037, 18.218], [3.51, 10.05, 20.224], [8.84, 2.353, 23.463], [3.592, 3.647, 23.837], [3.388, 4.792, 20.132], [1.843, 7.601, 23.467], [1.841, 0.879, 22.077], [0.09, 1.207, 23.89], [3.593, 6.454, 23.888], [9.7, 2.402, 18.642], [8.732, 4.935, 18.126], [3.73, 2.293, 20.016], [0.091, 10.266, 22.366], [3.591, 5.015, 22.361], [8.676, 0.559, 19.169], [3.131, 0.558, 16.293], [3.66, 0.84, 18.513], [3.662, 9.004, 16.412], [7.05, 4.879, 20.194], [1.646, 7.133, 19.082], [5.311, 1.102, 14.756], [5.342, 7.602, 23.463], [1.841, 2.352, 23.465], [0.09, 8.898, 23.841], [5.558, 8.889, 19.711], [7.607, 0.044, 17.637], [0.15, 4.415, 20.307], [8.841, 0.876, 22.075], [8.734, 9.525, 16.306], [5.339, 8.85, 21.878], [5.437, 3.396, 19.655], [7.121, 10.207, 20.27], [5.342, 6.127, 22.073], [4.228, 7.424, 19.489], [7.089, 8.898, 23.838], [4.944, 4.582, 14.238], [7.091, 3.649, 23.839], [5.077, 2.202, 17.962], [0.088, 3.649, 23.836], [0.091, 5.017, 22.362], [8.842, 7.602, 23.466], [8.842, 6.129, 22.075], [5.261, 4.963, 18.353], [8.77, 3.774, 19.799], [0.732, 2.474, 15.99], [6.681, 5.752, 16.196], [1.625, 4.484, 18.003], [4.897, 9.715, 17.964], [4.033, 6.922, 16.576], [9.602, 6.74, 12.253], [7.578, 10.18, 14.82], [1.682, 8.966, 19.759], [1.31, 0.893, 12.2], [3.408, 1.204, 13.71], [5.281, 6.467, 14.9], [9.009, 2.595, 14.141], [5.575, 5.666, 11.846], [7.769, 6.441, 11.66], [9.907, 5.123, 15.556], [4.128, 7.134, 13.352], [8.511, 6.446, 15.292], [6.628, 2.272, 16.622], [1.809, 1.715, 18.48], [8.545, 2.726, 16.066]]}, "structure_after_r2SCAN": {"cell_angstrom": [10.5, 10.5, 29.0], "elements": "O O O O O O Si O Si Si Si O O O O O Si Si Si O O O O O O Si Si Si O O O Si O O O O Si O O O O Si O O O O Si Si O O Si Si O O Si O O O O O Si Si Si Si O O O Si O O O Si O O Hf O O Hf Hf Hf O O O Hf O O O O Hf O O O Hf O O Hf O O O O Hf O Hf O O Hf O O O O O O Hf Hf Hf O Hf Hf O O O Hf Hf O Hf O O O Hf O Hf O O O O O O O O Hf Hf O O Hf O O O O O O O Sn Hg Hg Sn Hg O Sn O O Sn Hg O O", "tags": "01000110010010111010110110011101111010000110111101110000110000011010101022221112112112212212212122211122122221112211111112221112121121212122221111111111111111111111", "positions_angstrom": [[2.609, 7.785, 8.146], [5.239, 8.166, 11.011], [5.663, 5.964, 8.362], [4.306, 8.141, 6.197], [8.296, 1.01, 6.034], [7.703, 8.363, 11.947], [6.464, 9.181, 11.41], [8.242, 5.737, 7.358], [5.286, 4.387, 8.296], [8.702, 3.183, 11.034], [10.488, 8.053, 6.311], [6.395, 3.799, 7.287], [3.406, 6.367, 10.677], [2.153, 3.563, 5.577], [5.384, 3.741, 9.75], [1.443, 9.847, 9.049], [2.43, 5.18, 11.218], [8.825, 5.439, 5.871], [1.274, 8.239, 8.935], [3.838, 4.085, 7.634], [6.837, 9.944, 10.043], [1.486, 5.92, 12.285], [0.274, 1.742, 5.867], [5.016, 1.21, 10.132], [5.259, 8.92, 14.955], [6.728, 1.001, 6.364], [0.624, 3.317, 6.112], [0.622, 8.764, 14.426], [7.741, 6.748, 9.668], [10.273, 0.301, 10.792], [6.477, 1.127, 7.992], [5.777, 0.204, 9.101], [3.366, 4.137, 12.032], [9.639, 2.439, 12.156], [5.579, 2.877, 12.18], [6.797, 8.0, 7.381], [0.684, 3.44, 9.233], [1.538, 8.068, 5.793], [9.853, 0.628, 8.062], [2.889, 5.972, 6.122], [6.051, 10.086, 5.94], [0.554, 7.2, 11.899], [1.253, 1.93, 9.412], [4.785, 4.361, 5.217], [9.832, 7.927, 14.966], [1.656, 4.468, 10.009], [4.889, 4.276, 12.594], [0.387, 0.544, 9.314], [9.567, 6.902, 5.573], [9.68, 3.55, 9.807], [6.063, 10.191, 14.225], [4.535, 6.912, 11.692], [9.976, 4.324, 5.542], [4.895, 9.647, 8.262], [7.15, 6.618, 8.175], [6.222, 2.207, 5.38], [0.079, 10.251, 14.898], [0.931, 7.622, 10.38], [7.487, 4.775, 5.108], [0.604, 3.731, 7.666], [3.409, 4.463, 6.1], [5.507, 8.925, 6.943], [6.265, 3.812, 5.666], [5.886, 2.49, 10.632], [0.856, 8.504, 12.844], [0.049, 7.833, 7.963], [8.019, 4.448, 11.74], [2.859, 7.511, 6.562], [7.478, 2.242, 10.506], [9.984, 9.557, 5.962], [5.906, 10.134, 12.6], [9.77, 0.587, 6.455], [8.767, 3.541, 21.687], [1.774, 8.792, 21.694], [7.018, 10.206, 22.173], [3.518, 1.146, 23.701], [10.014, 10.261, 17.494], [10.296, 3.829, 16.852], [1.839, 3.353, 19.557], [5.269, 2.293, 23.275], [8.083, 7.628, 16.766], [2.179, 9.632, 17.784], [3.523, 8.837, 23.652], [1.082, 0.664, 16.547], [6.781, 7.557, 19.141], [1.771, 6.07, 21.885], [7.02, 6.396, 23.697], [7.169, 6.534, 13.724], [7.019, 4.956, 22.171], [1.77, 3.542, 21.69], [2.011, 8.557, 15.196], [5.272, 3.539, 21.688], [3.519, 10.205, 22.176], [7.235, 2.277, 19.467], [8.769, 8.79, 21.691], [3.254, 5.942, 18.227], [0.021, 6.396, 23.699], [5.268, 0.818, 21.887], [7.02, 1.147, 23.697], [-0.012, 10.064, 20.037], [6.984, 5.982, 18.056], [3.448, 9.986, 20.031], [8.768, 2.293, 23.272], [3.521, 3.588, 23.646], [3.355, 4.72, 19.929], [1.772, 7.541, 23.277], [1.77, 0.82, 21.886], [0.019, 1.148, 23.699], [3.521, 6.394, 23.697], [9.648, 2.364, 18.465], [8.713, 4.908, 17.955], [3.666, 2.224, 19.863], [0.02, 10.207, 22.175], [3.52, 4.956, 22.171], [8.601, 0.534, 18.981], [3.095, 0.529, 16.138], [3.597, 0.833, 18.331], [3.66, 8.973, 16.244], [6.977, 4.826, 19.981], [1.697, 7.117, 18.856], [5.353, 1.084, 14.652], [5.27, 7.542, 23.273], [1.77, 2.293, 23.275], [0.019, 8.838, 23.65], [5.454, 8.889, 19.554], [7.56, 0.037, 17.438], [0.095, 4.383, 20.096], [8.769, 0.817, 21.884], [8.704, 9.468, 16.159], [5.268, 8.79, 21.688], [5.364, 3.352, 19.49], [7.043, 10.144, 20.067], [5.27, 6.068, 21.882], [4.143, 7.359, 19.262], [7.017, 8.839, 23.647], [4.936, 4.536, 14.168], [7.02, 3.59, 23.649], [5.012, 2.193, 17.789], [0.017, 3.589, 23.646], [0.019, 4.957, 22.172], [8.77, 7.542, 23.276], [8.77, 6.069, 21.885], [5.184, 4.938, 18.152], [8.714, 3.727, 19.619], [0.647, 2.424, 15.808], [6.679, 5.665, 16.049], [1.642, 4.467, 17.819], [4.842, 9.705, 17.799], [4.019, 6.878, 16.393], [9.626, 6.608, 12.212], [7.612, 10.156, 14.656], [1.614, 8.951, 19.571], [1.341, 0.847, 12.165], [3.45, 1.192, 13.619], [5.283, 6.423, 14.765], [8.988, 2.497, 14.018], [5.593, 5.605, 11.79], [7.774, 6.407, 11.63], [9.915, 5.083, 15.402], [4.142, 7.12, 13.243], [8.505, 6.39, 15.19], [6.561, 2.31, 16.455], [1.748, 1.711, 18.277], [8.48, 2.768, 15.914]]}, "run_times": ["melt and quench of 2 cells with the learned potential PET-MAD, 64 runs (164 atoms): 2,399 to 5,592 s each on 4 vCPUs (AMD EPYC, Intel Xeon).", "r²SCAN relaxation, 123 runs (164 atoms): 128 to 1,615 s each on 16 vCPUs (AMD EPYC, Intel Xeon).", "HSE06 single point, 4 runs (164 atoms): 412 to 1,012 s each on 16 vCPUs (AMD EPYC, Intel Xeon)."]}